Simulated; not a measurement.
{"material": "amorphous Sn₆₅In₂₆Al₉ oxide", "nominal_atomic_percent": {"Al": 3.19, "In": 9.2, "O": 64.6, "Sn": 23.01}, "how_its_cells_were_made": "The learned potential PET-MAD-S 1.6 cooled 6 melts of about 99 atoms (starting temperature 3400 to 3800 K) at 74 to 250 K/ps, with its pressure corrected to DFT's, to 45% of their starting temperature, and then to 300 K in a few ps. VASP, in r²SCAN+rVV10 without spin, then relaxed each glass's atoms and volume at 0 K. Springs kept the hot anions from pairing. So fast a quench leaves more disorder than a real glass has, and the composition may really crystallise or unmix.", "cell": "Number 1 of 6. One cell's values scatter about the glass's.", "atoms_in_the_cell": {"Al": 3, "In": 9, "O": 64, "Sn": 23}, "structure": {"method": "A learned potential's quench, last relaxed in r²SCAN+rVV10 by our DFT code.", "cubic_cell_side_angstrom": 10.809, "positions_angstrom": {"Al": [[6.95, 1.98, 2.45], [2.06, 7.09, 8.9], [6.12, 1.03, 10.64]], "In": [[10.14, 5.97, 3.79], [9.95, 5.92, 7.44], [4.54, 7.49, 7.42], [1.56, 3.89, 2.29], [2.8, 1.49, 9.46], [8.74, 8.63, 6.24], [7.04, 5.01, 3.03], [6.62, 9.88, 2.01], [5.22, 8.3, 4.57]], "O": [[4.18, 1.55, 0.51], [8.54, 4.07, 7.68], [1.48, 1.84, 1.59], [0.08, 4.91, 9.05], [3.47, 6.06, 8.61], [0.03, 3.88, 3.91], [4.86, 1.09, 5.91], [0.93, 2.29, 9.73], [3.5, 7.31, 5.53], [7.27, 0.86, 1.21], [1.06, 6.97, 7.46], [10.53, 3.71, 1.17], [1.21, 6.93, 10.45], [1.69, 9.71, 2.37], [2.53, 10.46, 10.63], [0.5, 1.73, 5.19], [5.45, 6.32, 3.81], [8.3, 8.83, 10.01], [9.97, 0.95, 2.59], [5.66, 5.22, 1.37], [2.0, 1.04, 7.35], [8.52, 9.25, 2.51], [3.12, 6.81, 2.74], [9.93, 0.12, 10.58], [6.4, 0.82, 3.74], [6.06, 3.13, 7.57], [0.07, 4.0, 6.73], [3.55, 7.91, 0.41], [9.86, 1.25, 7.71], [4.31, 0.2, 8.63], [8.06, 2.0, 5.5], [6.65, 7.64, 0.81], [5.36, 5.69, 6.56], [9.94, 10.15, 4.95], [1.77, 5.58, 4.91], [6.36, 5.22, 9.24], [10.17, 9.49, 7.68], [5.56, 10.19, 0.18], [4.97, 8.88, 2.66], [3.27, 3.98, 6.47], [2.94, 8.63, 8.44], [3.91, 3.31, 9.45], [8.58, 6.35, 2.51], [10.61, 8.46, 1.32], [9.14, 2.94, 10.0], [4.96, 9.35, 6.35], [3.52, 0.6, 3.49], [5.59, 3.77, 4.8], [8.17, 3.11, 2.89], [8.19, 5.02, 4.86], [8.9, 6.28, 10.56], [2.98, 3.48, 3.96], [10.06, 7.01, 5.64], [0.59, 7.91, 3.73], [6.3, 2.87, 10.8], [7.67, 10.22, 7.24], [7.25, 1.12, 9.25], [1.85, 9.6, 5.92], [5.61, 8.17, 9.01], [8.2, 7.08, 7.68], [5.4, 2.84, 2.43], [0.59, 5.91, 1.98], [7.13, 9.16, 4.88], [2.91, 4.57, 0.97]], "Sn": [[8.82, 10.58, 8.95], [2.83, 0.39, 1.67], [8.72, 7.85, 1.08], [9.61, 2.24, 4.1], [10.48, 1.8, 0.55], [4.56, 3.61, 0.65], [7.23, 7.11, 9.47], [4.83, 7.01, 1.7], [3.97, 5.32, 4.93], [10.68, 5.42, 0.12], [10.41, 3.02, 8.41], [6.75, 0.22, 5.69], [1.5, 3.59, 5.48], [4.55, 4.49, 8.05], [4.59, 2.1, 4.14], [7.35, 3.31, 9.2], [10.48, 9.74, 3.0], [0.3, 0.1, 6.52], [4.14, 9.36, 9.92], [1.42, 7.56, 5.56], [1.69, 7.69, 1.63], [7.22, 3.86, 6.08], [3.48, 10.57, 6.84]]}}, "density": {"method": "The volume that VASP's r²SCAN+rVV10 gave after the learned potential's quench.", "known_error": "It was 4% from the measured density (root mean square) in 45 oxide glasses and dense films.", "g_per_cm3": 6.4}, "thermal_conductivity": {"method": "Calculated by the harmonic theory of Allen and Feldman, in r²SCAN+rVV10 without spin, by our plane-wave PAW DFT code. That relaxed the cell's atoms again at its volume, to 0.003 eV/Å, and found its force constants by perturbation theory, at 500 eV and Γ. They were interpolated to 4×4×4 wavevectors, with the long-ranged forces of the Born charges. A mode's diffusivity sums its couplings to the others by the heat flux, and we gave that sum's delta function a Gaussian's standard deviation of 1.2 meV, which is four spacings of the lower half of the modes. The modes have Bose–Einstein statistics, and the structure is frozen at every temperature. Anharmonicity, the long free paths of sound waves, any electrons' heat and a film's interfaces are left out.", "known_error": "It usually reads low, and it failed its check on films. For about 55 bulk oxide glasses at room temperature, it gave a median 0.8 of the measured value, and 0.65 to 1.1 for eight in ten. About a quarter of those were measured as diffusivities, which we multiplied by our own heat capacities. For 19 oxide and nitride films the median was 0.8 too, but that range was 0.5 to 1.6, and it predicted the changes between one laboratory's films no better than assuming none. In–Zn and In–Ga–Zn oxides read 0.45 to 0.75, and no oxide of Hf or Zr could be checked. Other temperatures are nearly unchecked, and the cold values can be much lower still, as Si₃N₄'s was at 100 K.", "at_300_k_w_per_m_k": 0.778, "along_x_y_and_z_at_300_k_w_per_m_k": [0.767, 0.784, 0.782], "by_temperature_w_per_m_k": {"100 K": 0.405, "150 K": 0.548, "200 K": 0.652, "250 K": 0.726, "300 K": 0.778, "400 K": 0.841, "500 K": 0.876, "600 K": 0.897}}, "dielectric_response": {"method": "Perturbation theory in r²SCAN+rVV10 by our DFT code, on a shifted 2×2×2 mesh, with the ions' part from the harmonic modes at Γ. One soft mode can dominate that part in a cell.", "known_error": "These weren't themselves checked against measurements. In 356 oxide cells both constants were a median 2% above those of a method in VASP, whose static constant erred by about 25% against measured oxides. That one was 1.6 to 1.8 times too high for five of nine films with much La or Zr, and only 0.4 to 0.6 of the four highest measured constants, those of Nb₂O₅, SrTa₂O₆, LaLuO₃ and a bismuth borate.", "electronic_dielectric_constant": 4.25, "static_dielectric_constant": 16.5, "mean_born_charges_e": {"Al": 2.88, "In": 3.31, "O": -2.08, "Sn": 4.1}}, "notes_on_the_results": {"remarks": ["1 of the 6 melts showed Bragg peaks at first, and ended amorphous only when cooled again, faster."]}, "run_times": ["r²SCAN+rVV10 relaxation, perturbation theory with a field and Allen–Feldman sums in our DFT code (99 atoms): 670 s on 16 vCPUs (AMD EPYC)."]}